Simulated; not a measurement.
{"formula": "C16H11N3O2", "space_group": "P-1", "property": "band gap", "method": {"name": "HSE06, without phonons or spin–orbit coupling, but for the values that name the coupling", "program": "dft", "known_error": ""}, "notes": ["Coordinates of k are in the reciprocal axes of the conventional cell."], "structure": {"cell": {"a": 3.71, "b": 10.851, "c": 15.606, "alpha": 77.89, "beta": 85.62, "gamma": 88.96}, "sites": [["C", "2i", 0.0099, 0.1138, 0.3639], ["C", "2i", 0.0351, 0.1484, 0.0785], ["C", "2i", 0.0464, 0.2343, 0.2157], ["C", "2i", 0.0452, 0.8769, 0.7241], ["C", "2i", 0.0981, 0.8026, 0.0099], ["C", "2i", 0.1478, 0.2161, 0.3921], ["C", "2i", 0.1574, 0.6484, 0.9289], ["C", "2i", 0.1928, 0.3357, 0.2433], ["C", "2i", 0.2062, 0.6838, 0.0145], ["C", "2i", 0.2253, 0.3909, 0.6341], ["C", "2i", 0.2412, 0.3268, 0.3312], ["C", "2i", 0.2768, 0.3824, 0.7224], ["C", "2i", 0.3053, 0.2872, 0.596], ["C", "2i", 0.4188, 0.2727, 0.7712], ["C", "2i", 0.455, 0.1778, 0.6448], ["C", "2i", 0.4873, 0.8289, 0.2679], ["H", "2i", 0.061, 0.9718, 0.588], ["H", "2i", 0.0945, 0.8609, 0.0583], ["H", "2i", 0.117, 0.4753, 0.5938], ["H", "2i", 0.1617, 0.9547, 0.7457], ["H", "2i", 0.2085, 0.4613, 0.7532], ["H", "2i", 0.2725, 0.4201, 0.1959], ["H", "2i", 0.3157, 0.6171, 0.0676], ["H", "2i", 0.3582, 0.404, 0.3536], ["H", "2i", 0.3657, 0.9121, 0.2298], ["H", "2i", 0.4619, 0.2666, 0.8399], ["H", "2i", 0.4688, 0.8991, 0.3874], ["O", "2i", 0.1723, 0.047, 0.1052], ["O", "2i", 0.2297, 0.5486, 0.9085], ["N", "2i", 0.0136, 0.7547, 0.8743], ["N", "2i", 0.197, 0.1998, 0.4824], ["N", "2i", 0.2335, 0.3016, 0.5074]], "relaxed_in": "r²SCAN+rVV10", "starting_structure": "a measured one from the Crystallography Open Database"}, "values": {"band_gap_eV": 2.04, "gap_type": "indirect", "valence_top_at": "zone-boundary point k = (0, 0.5, 0)", "conduction_bottom_at": "zone-boundary point k = (0.5, 0.5, 0)", "least_direct_gap_eV": 2.1, "least_direct_gap_at": "zone-boundary point k = (0, 0.5, 0)", "band_gap_with_spin_orbit_eV": 2.04}, "ground_state": {"method": "r²SCAN+rVV10", "program": "dft", "energy_above_hull_meV_per_atom": 285, "band_gap_eV": 1.1, "magnetic_order": "none"}, "notes_on_the_results": {"notes": ["Spin–orbit coupling doesn't change the gap in r²SCAN on this structure, and so is taken not to change HSE06's.", "The remaining notes are on the crystal's structure and ground state.", "Its volume ends 6% smaller than in the measured structure from which it began. The calculation leaves out thermal and zero-point expansion."]}, "run_times": {"this_property": ["HSE06 single point with band energies (64 atoms, 20 k-points, bands at 6 k-points): 86 s on 32 vCPUs (Intel Xeon).", "r²SCAN single point, 2 runs (64 atoms): 5 s (20 k-points) and 24 s (72 k-points) on 16 vCPUs.", "r²SCAN single point with band energies, 2 runs (64 atoms, 20 k-points): 10 s (bands at 45 k-points) and 14 s (bands at 71 k-points) on 16 vCPUs (AMD EPYC).", "r²SCAN+SOC single point with band energies (64 atoms, 20 k-points, with a search for the band edges over many further k-points): 34 s on 16 vCPUs (Intel Xeon).", "Together these used 69 vCPU-minutes.", "Of these, the runs added for a study of the band edges with spin–orbit coupling (methods run: r²SCAN, r²SCAN+SOC) used 23 vCPU-minutes.", "A calculation may also rest on runs that weren't added for it."]}}